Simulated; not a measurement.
{"formula": "BiB3O6", "space_group": "P2_1/c", "property": "point defect", "of": {"defect": "Be on B's site", "site": ["B", "4e", 0.319, 0.6614, 0.7941]}, "method": {"name": "r²SCAN supercell at one k-point, searched from several starting structures in PBEsol, corrected for its size, and set against HSE06's band edges", "program": "VASP 6.6.1, with our DFT code for the band edges and the permittivity, and pydefect 0.10.1 for the correction", "known_error": "Twenty-four acceptors' levels were 0.26 eV from measured ones on average, and mostly too deep, and localised holes were up to 0.8 eV too deep; formation energies were 0.5 eV off for Schottky and Frenkel pairs, nearly all in halides, and a like calculation of neutral oxygen vacancies was 0.8 eV off."}, "notes": ["Only the nearest neighbours are listed, so longer bonds may be left out. In such a compound of Bi, HSE06's gap may be too wide as well as too narrow, and the levels' depths err with it. The edges' error also passes into the formation energies of charged states, and of those with a shallow or localised carrier.", "The remaining notes are on the crystal's structure and ground state.", "With spin–orbit coupling a gap in r²SCAN is usually too narrow, so it needn't be nearer the real one than the gap without."], "caution": "Some of these results are doubtful; see the notes after them.", "structure": {"cell": {"a": 4.263, "b": 11.713, "c": 7.278, "beta": 91.02}, "sites": [["Bi", "4e", 0.1609, 0.1149, 0.3695], ["B", "4e", 0.2, 0.0926, 0.8687], ["B", "4e", 0.3105, 0.6253, 0.4348], ["B", "4e", 0.319, 0.6614, 0.7941], ["O", "4e", 0.1481, 0.6266, 0.6173], ["O", "4e", 0.1929, 0.5296, 0.3215], ["O", "4e", 0.2117, 0.7223, 0.3246], ["O", "4e", 0.2288, 0.5795, 0.9389], ["O", "4e", 0.3441, 0.1581, 0.7258], ["O", "4e", 0.3559, 0.1162, 0.0411]], "relaxed_in": "r²SCAN", "starting_structure": "a calculated one from the Materials Project"}, "values": {"host_band_gap_eV": 4.93, "stable_charges": [0, -1], "further_charges_may_be_stable": true, "transition_levels": [{"charges": "0/-1", "above_valence_band_eV": 1.09, "below_conduction_band_eV": 3.84, "kind": "hole localised at the defect"}], "formation_energy_with_fermi_level_at_valence_band_top_eV": {"+1": 1.88, "0": 1.57, "-1": 2.66}, "formation_energy_with_fermi_level_in_mid_gap_eV": 0.19, "growth_for_these_energies": {"favours_the_defect": "most", "chemical_potentials_from_elements_at_0_K_eV": {"Be": -4.86, "B": -4.87}, "in_equilibrium_with": ["O₂ gas at 1000 K and 1 bar", "solid Bi₃B₅O₁₂ from the Materials Project", "solid BeO from the Materials Project"]}, "unpaired_electrons": {"0": 1, "-1": 0}, "capture_of_a_carrier": {"charge_before": 0, "captures": "electron", "zero_phonon_line_eV": 3.84, "relaxation_energy_eV": 1.38, "mean_phonon_energy_meV": 89, "huang_rhys_factor": null, "classical_barrier_to_nonradiative_capture_eV": 1.1, "emission_peak_if_radiative_eV": 2.46, "emission_width_at_300_K_eV": 0.85}}, "ground_state": {"method": "r²SCAN", "program": "our DFT code", "energy_above_hull_meV_per_atom": 0, "magnetic_order": "none"}, "notes_on_the_results": {"notes": ["Charges from +3 to −1 were calculated, in a supercell of 120 atoms whose images lie 8.5 Å apart. There, at one mean-value k-point, away from Γ, VASP relaxed 16 defect structures with PBEsol, and then, with r²SCAN, the best at each charge that the defect held. A relaxation stops, often at its first step in the second functional, once it is predicted to gain under 4 meV more in the first or 8 meV in the second, and that gain is counted. One that runs out of steps may have up to 50 meV left. The size correction (after Kumagai and Oba) uses a static permittivity of 11 to 26 by axis. Of three sites it is on the one that is lowest at a charge of −1, by 0.07 and 0.16 eV in PBEsol. Its other charges were started only there, and on another site its levels may differ.", "Aligned by the mean electrostatic potential, HSE06's valence-band top lies 0.72 eV below r²SCAN's, and its conduction-band bottom 0.23 eV above r²SCAN's, whose gap is 3.98 eV with the supercell's settings. These values leave out spin–orbit coupling, which narrows the ground state's gap by 0.54 eV. Unless it is said below, a deep level stays put while those edges move, so its depth changes by that edge's shift.", "At the level (0/−1) the hole is localised on a single O (one with 1 B, 1 Be and 1 Bi neighbours). Its energy is taken from the orbital that it empties, in the distorted cell with that orbital filled, since r²SCAN would spread it out, and moves with the valence-band top from r²SCAN to HSE06. It isn't known whether the defect can turn positive, since no starting structure put a second hole into the first one's distortion.", "At a charge of −1, it has 4 O at 1.57 to 1.63 Å, where B had 4 O at 1.45 to 1.52 Å. At a charge of 0 the defect has the localised hole. 71% of its orbital is on one O, with 12% on another O nearby. The first O's bond to B, of 1.41 Å, lengthens by 0.05 Å, its bond to Be, of 1.58 Å, lengthens by 0.05 Å, and its bond to Bi, of 2.49 Å, lengthens by 0.16 Å.", "At a charge of +1 it or the atoms near it can rearrange, but the best such structure that was found misses being stable by 0.32 eV where it comes nearest: it has 4 O at 1.52 to 1.63 Å, where B had 4 O at 1.45 to 1.52 Å, and lies 0.3 Å off the site, and one O atom has moved 0.7 Å off its site, and two O have formed a bond of 1.51 Å.", "At a charge of 0 the defect can capture an electron from the conduction-band bottom, which frees 3.84 eV. The atoms then move, by 5.6 amu^½ Å in mass-weighted distance, and give 1.38 eV to phonons, so the emission peaks at 2.46 eV. Of that relaxation, 0.37 eV is the correction for the cell's size, mostly for the ions' polarisation beyond it. The motion and its forces are only those within the cell. By the forces that set off that motion, the phonons' mean energy is 89 meV, and so the Huang–Rhys factor is 15. That makes the band 0.83 eV wide at half its height in the cold, and 0.85 eV at 300 K. The two states' parabolas cross 1.1 eV up, which is the classical barrier to capture without light. Any error in HSE06's gap passes into these energies. Stiff modes rule the phonons' mean energy, and far softer ones the atoms' motion, so that Huang–Rhys factor can't be trusted. The electron is taken from its band's edge, though by this method it first traps itself in this crystal, by 0.72 eV, which would lower the zero-phonon line by as much. In our tests in GaN, this method's emission peaks were 0.15 to 0.9 eV too low.", "At a charge of +2, r²SCAN's own state would be stable. It is left out, since this method can't put a further hole's energy on the same footing as the trapped first one's, so the defect may well turn positive.", "These further numbers aren't settled. A state at a charge of +2 isn't counted, since this method can't put a further, loosely held hole on the same footing as the trapped first one. If it is counted, then by r²SCAN's own states, at +3, +2, +1, 0 and −1, without the trapped one, (+2/0) lies 0.30 eV above the valence-band top.", "By this method a hole also traps itself in the perfect crystal, by 0.61 eV, so no more than the rest of its depth binds it to the defect.", "O₂ is taken as no richer than at 1000 K and 1 bar, and all else is at 0 K. With the Fermi level less than 2.27 eV below the conduction-band bottom its energy is below zero, so it would form until it had pushed the Fermi level back.", "Another form of this crystal is 4 meV per atom lower, so this one may be unstable to a distortion that this supercell can't hold.", "The remaining notes are on the crystal's structure and ground state.", "Without spin–orbit coupling, a wide gap in r²SCAN of an oxide of Bi is typically within about 10% of the measured edge of absorption."]}, "run_times": {"this_property": ["Our DFT code, r²SCAN single point (40 atoms, 24 k-points): 19 s on 4 vCPUs (AMD EPYC).", "Our DFT code, HSE06 single point with band energies (40 atoms, 20 k-points, bands at 4 k-points): 2.9 min on 16 vCPUs (AMD EPYC).", "Our DFT code, r²SCAN single point with band energies (40 atoms, 56 k-points, bands at 4 k-points): 15 s on 16 vCPUs (AMD EPYC).", "Our DFT code, r²SCAN DFPT Γ-point phonons, permittivity and Born charges with their ground state (40 atoms, 24 k-points, further k-points of its own for the field's response): 87 s on 16 vCPUs (AMD EPYC).", "pydefect, finite-size charge corrections, 25 runs: 2 to 10 s each on 4 vCPUs, summing to 77 s.", "Its runs, timed or not, include those on the perfect crystal, and any on an element, but not those behind its hull of competing phases."]}}